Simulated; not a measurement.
{"formula": "LaNi2SnSb", "space_group": "P4/nmm", "property": "electric field gradients and quadrupole couplings", "method": {"name": "r²SCAN", "program": "our DFT code", "known_error": "In our tests on 74 crystals, 83 quadrupole couplings of various elements lay typically 10% from the measured ones, and within 25% four times in five, though small ones can be far off."}, "notes": ["The gradients are for atoms at rest. Vzz is the tensor's principal value of largest size. A coupling is the size of eQVzz/h, for the isotope's tabulated quadrupole moment Q (Stone, IAEA, INDC(NDS)-0833, 2021). A site's number counts its element's sites in the structure's order.", "Spin–orbit coupling is left out, which can move the gradients at and beside Sn and Sb. In our tests it moved some heavy elements' by next to nothing, and Bi's in Bi₂Se₃ by over half."], "caution": "Some of these results are doubtful; see the notes after them.", "structure": {"origin_choice": 2, "cell": {"a": 4.531, "c": 9.943}, "sites": [["La", "2c", 0.25, 0.25, 0.2402], ["Ni", "2a", 0.75, 0.25, 0], ["Ni", "2c", 0.25, 0.25, 0.6171], ["Sn", "2c", 0.25, 0.25, 0.8762], ["Sb", "2b", 0.75, 0.25, 0.5]], "relaxed_in": "r²SCAN", "starting_structure": "a calculated one from the Open Quantum Materials Database"}, "values": {"sites": {"La": {"Vzz_1e21_V_per_m2": 1.09, "asymmetry": 0.0, "isotope": "139La", "quadrupole_coupling_size_MHz": 5.43, "highest_NQR_line_MHz": 1.16}, "Ni1": {"Vzz_1e21_V_per_m2": -0.75, "asymmetry": 0.0, "isotope": "61Ni", "quadrupole_coupling_size_MHz": 2.95, "highest_NQR_line_MHz": 1.48}, "Ni2": {"Vzz_1e21_V_per_m2": -1.21, "asymmetry": 0.0, "isotope": "61Ni", "quadrupole_coupling_size_MHz": 4.74, "highest_NQR_line_MHz": 2.37}, "Sn": {"Vzz_1e21_V_per_m2": 1.42, "asymmetry": 0.0}, "Sb": {"Vzz_1e21_V_per_m2": -18.8, "asymmetry": 0.0, "Vzz_axis": "along c", "isotope": "121Sb", "quadrupole_coupling_size_MHz": 247, "highest_NQR_line_MHz": 74.2}}}, "ground_state": {"method": "r²SCAN", "program": "our DFT code", "energy_above_hull_meV_per_atom": 109, "magnetic_order": "none"}, "notes_on_the_results": {"notes": ["By Löwdin's projections, Sb's p orbital along the axis of Vzz holds 1.31 electrons, and the two across it 1.10 each on average. These counts move charge from anions to cations, so they compare only between sites with like neighbours, and to about 0.03 electron. In our tests such counts followed large changes of a gradient, but not always those of about 10%.", "The gradient at Ni1 and Ni2 is less sure than the known error says. In our repeats of gradients over 0.3 × 10²¹ V/m² that passed our other checks, our DFT code's and VASP's sizes differed by over a quarter at 17 of 48 sites of Ni and 12 of 44 of Ir, against 4% of all others.", "At La, Ni1, Ni2 and Sn, a coarser mesh of k-points may change the gradient by up to a quarter, or by 0.04 × 10²¹ V/m² where it is small.", "The remaining notes are on the crystal's structure and ground state.", "Another structure of this formula, one from OQMD in space group P4/nmm too but with its atoms arranged differently, lies 101 meV per atom below the crystal."]}, "run_times": {"this_property": ["Our DFT code, r²SCAN single point with electric field gradients, 2 runs (10 atoms): 9 s (968 k-points) and 13 s (1,960 k-points) on 16 vCPUs (AMD EPYC).", "Our DFT code, r²SCAN single point (10 atoms, 432 k-points): 19 s on 4 vCPUs (AMD EPYC).", "Together these used 7.1 vCPU-minutes."]}}